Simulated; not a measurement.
{"formula": "SrHfO3", "space_group": "P4mm", "property": "phonon spectrum", "method": {"name": "harmonic phonons by finite displacements in r²SCAN", "program": "Our DFT code for the forces and phonopy 4.13 for the interpolation, with our own scripts for the force constants and sums", "known_error": "In our tests of r²SCAN, 11 of 136 crystals with a measured structure had an imaginary mode, and in 7 crystals whose lowest mode was at 20i to 73i cm⁻¹, VASP's lay within 9 cm⁻¹ of it."}, "notes": ["The force constants are from frozen waves at 18 distinct wavevectors, on a superlattice that is at least 16 Å across.", "The LO–TO splitting is from Born charges and ε∞ found by perturbation theory in our DFT code with r²SCAN.", "The optical frequencies at Γ are without the shift of the longitudinal modes.", "The zone's boundary is listed only where a wave doubles the cell.", "The dispersion's lines are in the reciprocal axes of the conventional cell, and run from Γ up to the wave that doubles the primitive cell. A point with * is interpolated, which is least sure for the lowest branches, and can make a real mode imaginary. At ζ = 0 the longitudinal modes have their shift for that direction.", "A negative frequency is an imaginary one.", "The values leave out spin–orbit coupling.", "The remaining notes are on the crystal's structure and ground state.", "The gap in r²SCAN is typically 20 to 30% too narrow, by our tests."], "caution": "Some of these results are doubtful; see the notes after them.", "structure": {"cell": {"a": 4.118, "c": 4.12}, "sites": [["Sr", "1a", 0, 0, 0], ["Hf", "1b", 0.5, 0.5, 0.4885], ["O", "1b", 0.5, 0.5, 0.9847], ["O", "2c", 0.5, 0, 0.4786]], "relaxed_in": "r²SCAN", "starting_structure": "a calculated one from the Materials Project"}, "values": {"has_imaginary_modes": true, "most_imaginary_frequency_cm-1": -168, "most_imaginary_at": "A", "highest_frequency_cm-1": 875, "optical_frequencies_at_gamma_cm-1": [17, 17, 29, 152, 152, 154, 194, 194, 194, 589, 589, 589], "highest_longitudinal_frequency_at_gamma_cm-1": 758, "frequencies_at_zone_boundary_cm-1": {"A": [-168, -168, -167, 82, 82, 83, 232, 233, 233, 383, 383, 384, 641, 641, 875], "R": [-156, 48, 48, 72, 111, 174, 175, 257, 258, 316, 316, 406, 569, 649, 846], "M": [-155, 44, 44, 73, 111, 174, 174, 258, 258, 316, 316, 406, 569, 649, 846], "Z": [58, 58, 79, 79, 149, 178, 178, 180, 195, 255, 255, 394, 579, 579, 804], "X": [62, 63, 76, 76, 151, 178, 179, 180, 193, 256, 256, 393, 579, 579, 804]}, "dispersion_cm-1": {"(ζ, 0, 0)": {"ζ = 0": [0, 0, 0, 17, 29, 120, 152, 152, 154, 193, 194, 370, 589, 589, 758], "ζ = 1/8*": [24, 27, 42, 46, 67, 128, 159, 163, 165, 197, 198, 374, 587, 588, 766], "ζ = 1/4": [43, 44, 65, 66, 117, 149, 174, 175, 177, 218, 219, 382, 584, 584, 784], "ζ = 3/8*": [56, 57, 74, 75, 143, 171, 178, 179, 188, 245, 245, 390, 580, 581, 799], "ζ = 1/2": [62, 63, 76, 76, 151, 178, 179, 180, 193, 256, 256, 393, 579, 579, 804]}, "(ζ, ζ, 0)": {"ζ = 0": [0, 0, 0, 17, 29, 120, 152, 152, 154, 193, 194, 370, 589, 589, 758], "ζ = 1/8*": [24, 35, 62, 71, 83, 119, 144, 175, 190, 201, 214, 378, 586, 598, 769], "ζ = 1/4": [17, 57, 68, 92, 99, 141, 145, 215, 221, 257, 265, 391, 579, 623, 806], "ζ = 3/8*": [-119, 43, 67, 70, 108, 165, 168, 246, 247, 301, 303, 402, 572, 643, 837], "ζ = 1/2": [-155, 44, 44, 73, 111, 174, 174, 258, 258, 316, 316, 406, 569, 649, 846]}, "(0, 0, ζ)": {"ζ = 0": [0, 0, 0, 17, 17, 120, 152, 152, 154, 193, 193, 370, 589, 589, 757], "ζ = 1/8*": [22, 22, 44, 44, 67, 129, 161, 163, 163, 197, 197, 374, 588, 588, 765], "ζ = 1/4": [40, 40, 67, 67, 116, 150, 175, 175, 176, 217, 217, 383, 584, 584, 783], "ζ = 3/8*": [53, 53, 77, 77, 142, 171, 178, 178, 190, 244, 244, 391, 581, 581, 798], "ζ = 1/2": [58, 58, 79, 79, 149, 178, 178, 180, 195, 255, 255, 394, 579, 579, 804]}}, "density_of_states": {"bin_width_cm-1": 50, "percent_of_modes": [5, 19, 10, 9, 12, 5, 5, 8, 1, 0, 0, 6, 8, 0, 0, 1, 5, 1], "percent_imaginary": 5.6}, "mean_frequency_cm-1": null, "zero_point_energy_meV_per_atom": null, "vibrational_entropy_J_per_K_mol_atoms": null, "isochoric_heat_capacity_J_per_K_mol_atoms": null}, "ground_state": {"method": "r²SCAN", "program": "our DFT code", "energy_above_hull_meV_per_atom": 39, "magnetic_order": "none"}, "notes_on_the_results": {"notes": ["There are imaginary modes at 10 of the 18 wavevectors that were calculated. The lowest calculated mode is 168i cm⁻¹ at A. It has 100% of its kinetic energy on O. O moves furthest. So the crystal would distort at 0 K, unless zero-point motion prevents it. Heat can make such a structure stable, which harmonic phonons can't show.", "The sums over the modes don't count as values, since they need every mode to be real. With every imaginary mode, which is 5.6% of all, taken as a real one of the same size, the sums over the zone give a mean frequency of 276 cm⁻¹, a zero-point energy of 51.3 meV per atom, and at 298 K an entropy of 29.4 and a heat capacity of 20.7 J/(K·mol of atoms). The lowest gap in the spectrum runs from 406 to 569 cm⁻¹.", "The remaining notes are on the crystal's structure and ground state.", "The crystal lies 39 meV per atom above another structure of this formula, one from the Materials Project in space group Pnma."]}, "run_times": {"this_property": ["Our DFT code, r²SCAN single point, 96 runs: from 9 s (5 atoms, 128 k-points) to 52 s (20 atoms, 32 k-points) on 4 vCPUs (Intel Xeon), summing to 53 min.", "Our DFT code, r²SCAN DFPT permittivity and Born charges with their ground state (5 atoms, 128 k-points, further k-points of its own for the field's response): 20 s on 4 vCPUs (Intel Xeon).", "phonopy, phonon spectrum and thermal properties from given force constants (5 atoms): 2 s on 4 vCPUs (AMD EPYC).", "phonopy, phonon density of states from given force constants (5 atoms): 2 s on 4 vCPUs (AMD EPYC).", "phonopy, phonon dispersion from given force constants (5 atoms): 2 s on 4 vCPUs (AMD EPYC).", "Together these used 3.5 vCPU-hours."]}}